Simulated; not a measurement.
{"formula": "SrPtSi", "space_group": "P2_13", "property": "Bader charges", "method": {"name": "r²SCAN, with Bader's analysis of the density", "program": "our DFT code", "known_error": "In our tests on over 100 crystals, our DFT code's and VASP's mean charges of an element differed by 0.01 e in the median, and by about 0.3 e at most, in perchlorates, where our DFT code's match a calculation with all the electrons."}, "notes": ["A Bader charge is not an oxidation state: in a salt it's usually smaller, and in an alloy it also counts how the atoms share the space.", "Our own script averages the atoms' charges, and gives any maximum of the density on a bond between two like atoms of a non-metal or metalloid to those atoms.", "Electrons between the atoms, as in an electride, count as an atom's unless the density has a maximum there.", "The values leave out spin–orbit coupling."], "values": {"mean_charges_e": {"Sr": 1.41, "Pt": -2.17, "Si": 0.76}, "mean_basin_volumes_Å3": {"Sr": 19.4, "Pt": 32.6, "Si": 17.0}}, "structure": {"cell": {"a": 6.51}, "sites": [["Sr", "4a", 0.1184, 0.1184, 0.1184], ["Pt", "4a", 0.8385, 0.8385, 0.8385], ["Si", "4a", 0.4091, 0.4091, 0.4091]], "relaxed_in": "r²SCAN", "starting_structure": "a calculated one from the Materials Project"}, "ground_state": {"method": "r²SCAN", "program": "our DFT code", "energy_above_hull_meV_per_atom": 0, "magnetic_order": "none"}, "run_times": {"this_property": ["Our DFT code, r²SCAN single point with Bader charges (12 atoms, 432 k-points): 15 s on 4 vCPUs (AMD EPYC)."]}}